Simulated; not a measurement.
{"formula": "Sr4CaS5", "space_group": "I4/mmm", "property": "dielectric response", "method": {"name": "r²SCAN perturbation theory for the field, and r²SCAN+rVV10 finite displacements for the vibrations, at 0 K", "program": "dft", "known_error": "In our tests against measurements, in r²SCAN, electronic permittivities of main-group and closed-shell compounds were typically 4% too high (65 crystals), and static ones under 20 were 4% off (85, mostly measured at room temperature)."}, "notes": ["The indices and the reflectance, at normal incidence, hold well below the gap and above the vibrations, and the polarisability is by Clausius and Mossotti's relation. A single permittivity is a mean over directions, and the single index and the reflectance follow from the mean electronic permittivity. The principal indices are listed lowest first, and the birefringence is their spread.", "Tensors have x along a and y in the plane of a and b, and a Born tensor is that of the atom at its site's listed position, with a row for each direction of the field. An element's sites are numbered in the structure's order.", "The listed frequencies are harmonic, at Γ and transverse, with each degenerate set given once. Stability away from Γ wasn't calculated.", "The remaining notes are on the crystal's structure and ground state.", "The gap in r²SCAN+rVV10 is typically 20 to 30% too narrow, by our tests."], "structure": {"cell": {"a": 4.214, "c": 29.733}, "sites": [["Sr", "4e", 0, 0, 0.199], ["Sr", "4e", 0, 0, 0.4017], ["Ca", "2a", 0, 0, 0], ["S", "2b", 0, 0, 0.5], ["S", "4e", 0, 0, 0.0969], ["S", "4e", 0, 0, 0.3004]], "relaxed_in": "r²SCAN+rVV10", "starting_structure": "a calculated one from the Alexandria database"}, "values": {"static_permittivity": 10.9, "electronic_permittivity": 4.36, "ionic_permittivity": 6.5, "refractive_index": 2.09, "principal_refractive_indices": [2.087, 2.087, 2.088], "birefringence": 0.001, "reflectance_below_the_gap": 0.124, "electronic_polarisability_Å3_per_formula_unit": 33.3, "static_permittivity_tensor": [[11.0, 0, 0], [0, 11.0, 0], [0, 0, 10.5]], "electronic_permittivity_tensor": [[4.35, 0, 0], [0, 4.35, 0], [0, 0, 4.36]], "born_charges_e": [{"site": "Sr1", "mean": 2.37}, {"site": "Sr2", "mean": 2.34}, {"site": "Ca", "mean": 2.35, "tensor": [[2.34, 0, 0], [0, 2.34, 0], [0, 0, 2.36]]}, {"site": "S1", "mean": -2.35, "tensor": [[-2.36, 0, 0], [0, -2.36, 0], [0, 0, -2.32]]}, {"site": "S2", "mean": -2.35, "tensor": [[-2.33, 0, 0], [0, -2.33, 0], [0, 0, -2.38]]}, {"site": "S3", "mean": -2.37, "tensor": [[-2.37, 0, 0], [0, -2.37, 0], [0, 0, -2.36]]}], "infrared_active_frequencies_cm-1": [59, 100, 119, 158, 172, 193, 205, 214, 241, 297], "permittivity_that_each_adds": [0.0, 0.04, 0.01, 1.88, 0.2, 1.74, 2.15, 0.38, 0.03, 0.07], "other_optical_frequencies_cm-1": [55, 84, 118, 143, 210, 214, 225, 261], "highest_polar_longitudinal_frequency_cm-1": 322}, "ground_state": {"method": "r²SCAN+rVV10", "program": "dft", "energy_above_hull_meV_per_atom": 15, "magnetic_order": "none"}, "notes_on_the_results": {"notes": ["Of the 6.50 that the ions add to the mean permittivity, 2.15 comes from the vibration at 205 cm⁻¹ (kinetic energy 75% S and 25% Sr), 1.88 from that at 158 cm⁻¹ (57% S and 43% Ca) and 1.74 from that at 193 cm⁻¹ (63% S, 24% Ca and 13% Sr). The polar vibrations' mean frequency, weighted by what each adds and taken over inverse squares, is 185 cm⁻¹.", "The lowest optical vibration's kinetic energy is 77% Sr and 23% S, and the highest one's 77% S and 16% Ca.", "The structure's symmetry forbids piezoelectricity."]}, "run_times": {"this_property": ["r²SCAN+rVV10 finite-difference Γ-point phonons with their ground state (10 atoms, 81 k-points): 34 s on 16 vCPUs (AMD EPYC).", "r²SCAN DFPT permittivity and Born charges with their ground state (10 atoms, 81 k-points, further k-points of its own for the field's response): 19 s on 16 vCPUs (AMD EPYC).", "Together these used 14 vCPU-minutes."]}}